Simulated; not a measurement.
{"formula": "Sc6MgRh5", "space_group": "Immm", "property": "electric field gradients and quadrupole couplings", "method": {"name": "r²SCAN", "program": "dft", "known_error": "In our tests on 74 crystals, 83 quadrupole couplings of various elements lay typically 10% from the measured ones, and within 25% four times in five, though small ones can be far off."}, "notes": ["The gradients are for atoms at rest. Vzz is the tensor's principal value of largest size. A coupling is the size of eQVzz/h, for the isotope's tabulated quadrupole moment Q (Stone, IAEA, INDC(NDS)-0833, 2021). A site's number counts its element's sites in the structure's order."], "caution": "Some of these results are doubtful; see the notes after them.", "values": {"sites": {"Sc1": {"Vzz_1e21_V_per_m2": -1.55, "asymmetry": 0.54, "Vzz_axis": "along c", "isotope": "45Sc", "quadrupole_coupling_size_MHz": 8.23, "highest_NQR_line_MHz": 1.71}, "Sc2": {"Vzz_1e21_V_per_m2": 1.44, "asymmetry": 0.14, "Vzz_axis": "along its bonds to Mg and Rh", "isotope": "45Sc", "quadrupole_coupling_size_MHz": 7.65, "highest_NQR_line_MHz": 1.64}, "Mg": {"Vzz_1e21_V_per_m2": 0.36, "asymmetry": 0.99, "isotope": "25Mg", "quadrupole_coupling_size_MHz": 1.73, "highest_NQR_line_MHz": 0.459}, "Rh1": {"Vzz_1e21_V_per_m2": 3.8, "asymmetry": 0.96}, "Rh2": {"Vzz_1e21_V_per_m2": 1.86, "asymmetry": 0.21}, "Rh3": {"Vzz_1e21_V_per_m2": 0.54, "asymmetry": 0.1}}}, "structure": {"cell": {"a": 4.588, "b": 6.522, "c": 13.835}, "sites": [["Sc", "4g", 0, 0.2644, 0], ["Sc", "8l", 0, 0.2434, 0.328], ["Mg", "2b", 0, 0.5, 0.5], ["Rh", "2c", 0.5, 0.5, 0], ["Rh", "4i", 0, 0, 0.1625], ["Rh", "4j", 0.5, 0, 0.3325]], "relaxed_in": "r²SCAN", "starting_structure": "a calculated one from the Alexandria database"}, "ground_state": {"method": "r²SCAN", "program": "dft", "energy_above_hull_meV_per_atom": 29, "magnetic_order": "none"}, "notes_on_the_results": {"notes": ["At Mg, Rh1, Rh2 and Rh3, a coarser mesh of k-points may change the gradient by up to a quarter, or by 0.04 × 10²¹ V/m² where it is small.", "Where the asymmetry is near 1, Vzz's sign and axis say little."]}, "run_times": {"this_property": ["r²SCAN single point with electric field gradients, 2 runs (12 atoms): 10 s (480 k-points) and 16 s (960 k-points) on 16 vCPUs (AMD EPYC)."]}}